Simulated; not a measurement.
{"material": "amorphous Al₅₀Mg₂₉Si₂₁ oxide", "family": "silicate glasses and oxynitrides", "design": {"base": "Al", "second": "Si", "second_percent": 21, "third": "Mg", "third_percent": 29, "fourth": null, "fourth_percent": 0, "nitrogen": 0}, "nominal_atomic_percent": {"Al": 20.33, "Mg": 11.79, "O": 59.35, "Si": 8.54}, "method": "One cell of this glass, which learned potentials quenched from the melt and DFT then relaxed. One cell's values scatter about the glass's. Springs kept the hot anions from pairing. So fast a quench leaves more disorder than a real glass has, and the composition may really crystallise or unmix. VASP then calculated the cells in r²SCAN+rVV10 at one k-point, without spin. A cell counts as relaxed if no force is over 0.15 eV/Å. A learned potential proposes how the ions follow a strain or a field, and directions in which it slides are pinned. That can leave one cell's modulus a fifth too high. The moduli are Voigt's averages, an upper bound. Neighbours are counted within 1.32 times the cation's usual distance to its three nearest anions, and their means are over the cations. The mean bond length averages each kind of bond's median. The formation energy is from the elements' crystals and molecules, whose runs had their own cutoff and k-meshes, with no correction. The electrons' responses are plain r²SCAN's. The spectrum is of independent electrons on a finer mesh, with the empty bands raised by HSE06's shift. Tauc's line is fitted where α is 30,000 to 200,000 per cm, and no gap is given where it ends well below the cells' lowest transitions. The index is at 633 nm, from ε∞ in a finite field, with that spectrum's dispersion.", "check_against_measurements": {"summary": "Against measurements on dense films and bulk glasses of oxides and oxynitrides, this method's mean error, and its root-mean-square error in a change, were: density 1% low and 5% (45 cases); Young's modulus 18% low and 21% (29 cases); index 1% high and 3% (34 cases); dielectric constant κ 3% low and 37% (76 cases); Tauc gap 13% low and 23% (31 cases, and 1 with no value). Over amorphous materials of all sorts, they were 1% high and 2% for 50 bond lengths, and 1% high and 13% for 53 coordination numbers. No formation energy or thermal conductivity was compared.", "properties": {"density": {"bar": "met", "least_change_taken_as_resolved": "12%"}, "Young's modulus": {"bar": "missed, with an error in a change of 21% (23% among films), against a bar of 11% and 64% for predicting no change", "least_change_taken_as_resolved": "26%"}, "refractive index": {"bar": "missed, with an error in a change of 4.1% among films, against a bar of 3.5% and 19% for predicting no change", "least_change_taken_as_resolved": "7%"}, "dielectric constant κ": {"bar": "missed, with an error in a change of 37% (45% among films), against a bar of 15% and 90% for predicting no change", "least_change_taken_as_resolved": "57%"}, "Tauc gap": {"bar": "missed, with an error in a change of 23%, against a bar of 9% and 39% for predicting no change", "least_change_taken_as_resolved": "26%"}, "mean bond length": {"bar": "missed, with an error in a change of 2.7% among films, against a bar of 2% and 22% for predicting no change", "least_change_taken_as_resolved": "4%"}, "mean coordination number": {"bar": "missed, with an error in a change of 13% (15% among films), against a bar of 10% and 69% for predicting no change", "least_change_taken_as_resolved": "17%"}}}, "atoms_in_the_cell": {"Al": 20, "Mg": 12, "O": 60, "Si": 9}, "density_g_per_cm3": 3.008, "youngs_modulus_gpa": 127.664, "mean_coordination": 4.585, "mean_bond_length_angstrom": 1.857, "formation_energy_ev_per_atom": -3.115, "static_dielectric_constant": 9.183, "refractive_index": 1.641, "tauc_gap_ev": 5.461, "bulk_modulus_gpa": 92.061, "shear_modulus_gpa": 50.306, "electronic_dielectric_constant": 2.654, "hse06_gap_between_levels_at_gamma_ev": 5.445, "failures": [], "structure_from_the_learned_potential": {"cubic_cell_side_angstrom": 10.422, "positions_angstrom": {"Al": [[3.727, 4.968, 2.293], [1.179, 1.067, 3.417], [9.471, 3.13, 8.996], [9.175, 0.212, 4.421], [2.05, 5.076, 8.506], [5.108, 8.701, 4.385], [9.245, 10.329, 8.766], [8.796, 8.212, 6.405], [2.797, 5.116, 5.487], [8.772, 4.821, 3.597], [8.099, 2.676, 5.996], [3.077, 2.214, 5.738], [4.119, 2.79, 10.137], [8.081, 7.677, 3.533], [6.936, 0.999, 10.102], [1.539, 6.414, 0.726], [6.863, 9.377, 1.642], [2.027, 8.951, 4.824], [0.35, 0.645, 6.723], [3.978, 1.981, 2.765]], "Mg": [[4.831, 4.979, 8.088], [5.675, 4.169, 4.806], [5.749, 0.656, 7.697], [8.297, 1.95, 2.391], [0.158, 3.523, 6.566], [4.542, 7.324, 0.204], [4.226, 10.276, 10.216], [6.822, 7.65, 9.374], [9.76, 6.212, 8.82], [0.989, 0.908, 0.651], [3.936, 7.635, 7.386], [1.76, 2.173, 8.591]], "O": [[4.263, 0.394, 2.022], [7.551, 0.888, 3.975], [2.807, 1.625, 4.095], [1.689, 0.075, 7.879], [2.967, 5.858, 7.136], [3.904, 1.159, 6.882], [6.256, 6.433, 0.653], [2.984, 5.217, 3.801], [2.76, 1.442, 10.139], [6.365, 8.515, 3.149], [5.953, 9.052, 0.193], [9.419, 1.467, 5.705], [0.63, 4.013, 8.396], [6.047, 5.251, 6.521], [3.231, 3.831, 8.955], [7.261, 0.656, 1.342], [1.427, 7.383, 4.972], [5.016, 6.857, 8.759], [7.869, 6.032, 2.654], [5.422, 10.228, 5.133], [1.696, 10.195, 2.286], [6.56, 1.828, 6.213], [8.854, 7.729, 9.77], [7.314, 7.695, 7.352], [8.504, 8.59, 1.873], [9.642, 9.576, 7.209], [1.488, 2.169, 6.481], [5.299, 1.43, 9.643], [3.043, 9.06, 6.229], [0.999, 4.911, 5.619], [5.125, 7.54, 5.713], [10.101, 1.447, 8.379], [9.494, 3.58, 2.594], [7.551, 6.884, 5.055], [8.514, 4.799, 9.547], [7.1, 3.985, 1.31], [7.865, 2.473, 9.772], [3.873, 3.74, 5.811], [5.424, 5.183, 2.942], [9.884, 0.881, 2.99], [3.441, 8.837, 3.608], [8.857, 8.915, 4.713], [8.799, 3.523, 7.291], [0.463, 7.704, 1.203], [4.272, 9.567, 8.339], [0.943, 4.916, 1.361], [5.349, 2.273, 3.896], [1.403, 2.39, 2.2], [10.333, 2.682, 0.217], [9.757, 6.168, 4.097], [7.489, 0.066, 8.724], [9.956, 9.956, 10.393], [5.716, 3.997, 9.538], [4.007, 3.282, 1.534], [3.308, 8.785, 0.775], [3.259, 6.121, 1.071], [1.301, 6.371, 9.392], [0.907, 10.338, 4.956], [7.783, 3.791, 4.635], [9.893, 6.805, 6.723]], "Si": [[0.287, 6.355, 5.366], [6.489, 6.764, 6.238], [6.173, 1.152, 4.748], [7.224, 3.959, 10.082], [3.172, 9.59, 2.133], [0.365, 3.474, 1.577], [9.608, 8.447, 0.614], [6.585, 5.466, 1.848], [3.162, 10.208, 7.365]]}}, "structure_relaxed_by_dft": {"cubic_cell_side_angstrom": 10.411, "positions_angstrom": {"Al": [[3.717, 4.959, 2.282], [1.179, 1.073, 3.415], [9.46, 3.123, 8.993], [9.178, 0.212, 4.416], [2.046, 5.071, 8.493], [5.094, 8.687, 4.385], [9.236, 10.315, 8.758], [8.783, 8.202, 6.394], [2.79, 5.108, 5.472], [8.763, 4.821, 3.595], [8.086, 2.683, 5.996], [3.079, 2.208, 5.73], [4.115, 2.787, 10.124], [8.067, 7.673, 3.53], [6.926, 1.001, 10.095], [1.55, 6.419, 0.717], [6.848, 9.369, 1.65], [2.025, 8.945, 4.822], [0.352, 0.641, 6.717], [3.976, 1.976, 2.759]], "Mg": [[4.826, 4.974, 8.079], [5.668, 4.164, 4.801], [5.747, 0.654, 7.692], [8.294, 1.95, 2.39], [0.148, 3.504, 6.559], [4.547, 7.322, 0.195], [4.218, 10.268, 10.211], [6.822, 7.647, 9.36], [9.755, 6.206, 8.799], [0.989, 0.905, 0.652], [3.921, 7.627, 7.374], [1.758, 2.175, 8.584]], "O": [[4.263, 0.389, 2.015], [7.548, 0.883, 3.975], [2.814, 1.603, 4.092], [1.685, 0.075, 7.877], [2.965, 5.845, 7.123], [3.905, 1.166, 6.886], [6.253, 6.418, 0.638], [2.954, 5.193, 3.781], [2.756, 1.444, 10.129], [6.353, 8.504, 3.151], [5.942, 9.038, 0.199], [9.406, 1.471, 5.705], [0.629, 4.004, 8.389], [6.044, 5.233, 6.518], [3.226, 3.826, 8.94], [7.252, 0.657, 1.345], [1.439, 7.371, 4.983], [5.015, 6.849, 8.738], [7.855, 6.033, 2.657], [5.418, 10.211, 5.136], [1.693, 10.195, 2.277], [6.546, 1.835, 6.209], [8.852, 7.72, 9.759], [7.308, 7.685, 7.348], [8.491, 8.579, 1.873], [9.63, 9.566, 7.199], [1.489, 2.162, 6.471], [5.292, 1.432, 9.636], [3.047, 9.06, 6.219], [0.996, 4.898, 5.622], [5.116, 7.523, 5.708], [10.089, 1.446, 8.367], [9.484, 3.591, 2.582], [7.546, 6.876, 5.052], [8.513, 4.798, 9.548], [7.086, 3.977, 1.318], [7.856, 2.472, 9.767], [3.871, 3.737, 5.791], [5.407, 5.184, 2.942], [9.876, 0.891, 2.983], [3.433, 8.824, 3.605], [8.846, 8.906, 4.706], [8.783, 3.521, 7.298], [0.473, 7.701, 1.208], [4.27, 9.554, 8.339], [0.957, 4.913, 1.33], [5.344, 2.271, 3.888], [1.408, 2.398, 2.207], [10.323, 2.672, 0.216], [9.754, 6.168, 4.085], [7.478, 0.066, 8.715], [9.946, 9.95, 10.386], [5.704, 3.991, 9.53], [4.007, 3.278, 1.53], [3.298, 8.768, 0.769], [3.269, 6.116, 1.06], [1.304, 6.376, 9.373], [0.894, 10.325, 4.95], [7.772, 3.788, 4.629], [9.878, 6.797, 6.715]], "Si": [[0.29, 6.346, 5.361], [6.482, 6.75, 6.236], [6.167, 1.148, 4.743], [7.215, 3.961, 10.076], [3.165, 9.575, 2.129], [0.369, 3.478, 1.571], [9.6, 8.44, 0.62], [6.573, 5.464, 1.849], [3.161, 10.2, 7.365]]}}, "run_times": ["melt and quench on the learned potential PET-MAD-S 1.6 (with VASP's single points, to correct its pressure), 6 runs (96 to 101 atoms): 6,703 to 12,867 s each on 4 vCPUs (AMD EPYC).", "r²SCAN+rVV10 relaxation in VASP, 6 runs (96 to 101 atoms): 179 to 670 s each on 16 vCPUs (AMD EPYC, Intel Xeon).", "r²SCAN response to a field in VASP, 4 runs (96 to 101 atoms): 696 to 1,174 s each on 16 vCPUs (AMD EPYC).", "r²SCAN+rVV10 force constants in VASP, 4 runs (96 to 101 atoms): 369 to 669 s each on 16 vCPUs (AMD EPYC, Intel Xeon).", "r²SCAN+rVV10 elastic constants in VASP, 6 runs (96 to 101 atoms): 582 to 1,274 s each on 16 vCPUs (AMD EPYC).", "HSE06 levels in VASP, 4 runs (96 to 101 atoms): 92 to 293 s each on 16 vCPUs (AMD EPYC).", "r²SCAN optical spectrum in VASP, 4 runs (96 to 101 atoms): 457 to 692 s each on 16 vCPUs (AMD EPYC, Intel Xeon)."]}